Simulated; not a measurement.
{"formula": "Co2Pt3Cu", "space_group": "P4/mmm", "property": "magnetic ground state among collinear orders", "method": {"name": "r²SCAN", "program": "dft", "known_error": "On metals of V to Ni other than oxides and halides in our tests, it told rightly whether a magnet has a net moment or is an antiferromagnet in 82 of 96, made strong magnets' net moments 14% too large on average, and gave moments to 13 of 22 that have no magnetic order. Its competing phases and elements may have used any of our builds. Put on one zero, their energies agreed within 0.13 meV per atom in nine of ten, but about one magnetic run in fifty ended in another state."}, "notes": ["The moments are spins alone, and a site's is that within a sphere whose radius is about 0.4 of its atom's shortest bond.", "A label such as Pt1 counts that element's sites, in the structure's order.", "The values with spin–orbit coupling rest on a further run, with no atom moved and the spins started along c. All the others leave it out.", "Moments that are too large can reverse the polarisation's sign, as they do in iron.", "r²SCAN puts the magnetic metals Cr, Fe and Co too low in energy beside many of their compounds, so one that has been made can seem unstable, most of all where that element is among its competing phases.", "In our tests r²SCAN made most magnetic metals' net moments too large, a few by over half. A weak moment can be several times too large, and even a large one may not be real."], "caution": "Some of these results are doubtful; see the notes after them.", "values": {"magnetic_order": "ferromagnetic", "kind_of_order_is_decided_in_this_method": true, "net_moment_μB_per_formula_unit": 5.15, "magnetisation_T": 0.75, "site_moments_μB": {"Co": 2.22, "Pt1": 0.4, "Pt2": 0.28, "Cu": 0.04}, "spin_polarisation_at_fermi_level_percent": -53, "with_spin_orbit": {"sizes_of_spin_moments_μB": {"Co": 2.21, "Pt": {"from": 0.29, "to": 0.39}}, "net_spin_moment_μB_per_formula_unit": 5.12}, "without_it_on_the_same_k_points": {"sizes_of_spin_moments_μB": {"Co": 2.23, "Pt": {"from": 0.29, "to": 0.39}}, "net_spin_moment_μB_per_formula_unit": 5.16}, "list_of_orders": [{"order": "parallel spins", "energy_meV_per_magnetic_atom": 0}, {"order": "spins opposed in none of the Co–Co pairs at 2.71 Å, all at 3.70 Å and none at 7.26 Å", "energy_meV_per_magnetic_atom": 24}, {"order": "spins opposed in none of the Co–Co pairs at 2.71 Å, none at 3.70 Å and all at 7.26 Å", "energy_meV_per_magnetic_atom": 25}, {"order": "spins opposed in none of the Co–Co pairs at 2.71 Å, all at 3.70 Å and all at 7.26 Å", "energy_meV_per_magnetic_atom": 38}, {"order": "spins opposed in all of the Co–Co pairs at 2.71 Å, all at 3.70 Å and none at 7.26 Å", "energy_meV_per_magnetic_atom": 127}]}, "structure": {"cell": {"a": 2.704, "c": 10.981}, "sites": [["Co", "2g", 0, 0, 0.1688], ["Pt", "1c", 0.5, 0.5, 0], ["Pt", "2h", 0.5, 0.5, 0.3316], ["Cu", "1b", 0, 0, 0.5]], "relaxed_in": "r²SCAN", "starting_structure": "a calculated one from the Alexandria database"}, "ground_state": {"method": "r²SCAN", "program": "dft", "energy_above_hull_meV_per_atom": 1}, "notes_on_the_results": {"notes": ["By their coarse meshes of k-points, the list's energies can be several meV off.", "The polarisation is averaged over about 0.1 eV, and is negative since it favours the minority spin.", "This is the lowest state found from 16 collinear starts. The list's distances and energies, per Co, are from rougher runs with fewer k-points, on the structure relaxed from parallel spins. With the two compared states relaxed and with the full k-points, the best other state lies 21 meV per Co higher. The list leaves out further states, from +77 up."]}}